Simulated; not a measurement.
{"formula": "Ta4GaC2As", "space_group": "P-6m2", "property": "plasma frequency and Fermi velocity", "method": {"name": "r²SCAN", "program": "The DFT code and BoltzTraP2 26.3.1", "known_error": "In our tests on 28 metals, its plasma frequencies missed the measured ones by 13% in the median and were mostly too high, most of all in the magnets Fe and FeSn, at 1.7 and 2.6 times the measured."}, "notes": ["BoltzTraP2 interpolated the bands from 176 irreducible k-points. The sums over the Fermi surface are at 300 K, without spin–orbit coupling. The plasma frequency is Drude's, unscreened. All electrons are taken to have one mean free path λ, which isn't calculated. Correlations that make electrons heavier are left out."], "structure": {"cell": {"a": 3.241, "c": 12.495}, "sites": [["Ta", "2g", 0, 0, 0.3508], ["Ta", "2h", "1/3", "2/3", 0.1656], ["Ga", "1a", 0, 0, 0], ["C", "2i", "2/3", "1/3", 0.2568], ["As", "1d", "1/3", "2/3", 0.5]], "relaxed_in": "r²SCAN", "starting_structure": "a calculated one from the Open Quantum Materials Database"}, "values": {"plasma_frequency_eV": 4.65, "rms_fermi_velocity_1e5_m_per_s": 6.53, "resistivity_times_mean_free_path_1e-16_ohm_m2": 15.6, "lowest_plasma_frequency_eV": 2.51, "highest_plasma_frequency_eV": 5.41, "resistivity_times_mean_free_path_along_best_axis_1e-16_ohm_m2": 11.7, "resistivity_times_mean_free_path_along_worst_axis_1e-16_ohm_m2": 47.8}, "ground_state": {"method": "r²SCAN", "program": "dft", "energy_above_hull_meV_per_atom": 38, "magnetic_order": "none"}, "notes_on_the_results": {"notes": ["The plasma frequency is 5.41 eV in the ab plane and 2.51 along c, with a root mean square of 4.65. On their own k-mesh, these sums have 0.28 states per eV and atom at the Fermi level.", "The resistivity times λ is 11.7 × 10⁻¹⁶ Ω m² in the ab plane and 47.8 along c, with a harmonic mean of 15.6."]}, "run_times": {"this_property": ["r²SCAN single point with band energies, 2 runs (8 atoms, 576 k-points): 19 s (bands at 72 k-points) and 32 s (bands at 176 k-points) on 4 vCPUs (AMD EPYC).", "r²SCAN single point with band energies (8 atoms, 576 k-points, bands at 320 k-points): 15 s on 16 vCPUs (AMD EPYC).", "BoltzTraP2, band interpolation and Boltzmann transport, 2 runs (8 atoms, 4 bands): 9 s (176 irreducible k-points) and 10 s (72 irreducible k-points) on 4 vCPUs (AMD EPYC).", "Together these used 8.7 vCPU-minutes."]}}